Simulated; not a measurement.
{"title": "Infrared bands before and after a step. First ligand exchange, on 4H-SiC(0001), with one OH on each top Si atom: Hf(NMe₂)₄ binds at O–H and loses NMe₂ as HNMe₂", "sort": "first ligand exchange", "process": "Steps of this sort occur in a precursor's half-cycle of atomic layer deposition. These molecules and this surface are one of many combinations that were calculated for comparison, and need not be a working process.", "equation": "O–H* + Hf(NMe₂)₄ → O–Hf(NMe₂)₃* + HNMe₂", "notation": "A star marks what is bound to the surface. NMe₂ is dimethylamido.", "surface": "4H-SiC(0001), with one OH on each top Si atom", "molecules": ["Hf(NMe₂)₄, tetrakis(dimethylamido)hafnium (TDMAH)", "HNMe₂, dimethylamine"], "series": [{"series": "on several surfaces: Hf(NMe₂)₄ binds at X–H and loses NMe₂ as HNMe₂", "what_changes": "the surface", "here": "4H-SiC(0001), with one OH on each top Si atom"}, {"series": "on 4H-SiC(0001), with one OH on each top Si atom: M(NMe₂)₄ binds at O–H and loses NMe₂ as HNMe₂", "what_changes": "the central atom M", "here": "Hf"}, {"series": "on 4H-SiC(0001), with one OH on each top Si atom: HfL₄ binds at O–H and loses L as HL", "what_changes": "the ligand L", "here": "NMe₂"}], "method": {"structures": "The slab was cut from the bulk crystal, with 4 bilayers and an H-capped back. The lowest bilayer and its H are held. The best arrangements from annealing with the learned potential PET-MAD-S were at most 0.01 eV lower in DFT. The cell has r²SCAN+rVV10's own lattice constants. The full, ordered layer is an idealised ending. It ends on a hexagonally stacked bilayer, which is one of this polytype's two sorts of terrace. A learned potential (or in a few steps a rule) proposed the step's product, and r²SCAN+rVV10 in our DFT code relaxed it and the surface before the step. Lower forms may exist. The periodic cell is 10.65 by 10.65 Å at 120°, with about 10 Å of vacuum along z. For this record each method relaxed all but the 36 held atoms again, in that same cell, by our quasi-Newton optimiser on VASP's forces, to 0.015 eV/Å unless a doubt says otherwise.", "dft": "Plane-wave PAW DFT in VASP 6.6.1, with a cutoff of 520 eV, the Γ point alone, Gaussian smearing of 0.01 eV, a dipole correction, and no spin unless a note says so. A value is r²SCAN+rVV10's unless it names another method.", "vibrations": "Each method's force constants are from central differences of its forces, at ±0.03 Å, or ±0.015 Å for an H on C, N, O, F or another H. Only the atoms whose positions are listed move: the added and the reacting groups, some other groups whose bond to H the step stretches, shortens or turns, and some of the atoms that hold them. The others are held in place, and atoms that a translation of the slab relates share their constants.", "bands": "A band gathers nearby modes with one assignment, and gives their summed intensity and their mean wavenumber, weighted by the intensities of r²SCAN+rVV10's modes. Another method's modes, and those with every moving H replaced by D, are matched by overlap, and left out where that is poor. Modes under 300 cm⁻¹ aren't given, nor the slab's own, nor most that are dark because like groups move out of phase. A band's coupling is the kinetic energy that the held neighbours would have as free masses, as a share of its own. It's stated from 4%, where the band is less sure, and the band is left out from 8%, or from 30% for a ligand's own motion. Some that are given still lie among the slab's own phonons, and would mix with them.", "assignments": "Our code makes the assignments, by each bond's share of the potential energy and the bends' kinetic energies. Shares are rough for bends, and for bonds in a ring or a bridge, so a name with a share under half is unsure too. “On” lists a group's bonded neighbours, and a dash says nothing of a bond's order. Symmetric and antisymmetric compare a bridge's bonds to like atoms, and otherwise the like bonds of the atom that is named first. A skeletal bend changes the directions of the named atom's bonds to heavy atoms. Its share is scaled down above 1100 cm⁻¹, where such motion is mostly recoil. A group is called hydrogen-bonded if its H points towards a C, N, O or F within 2.2 Å, and weakly so within 2.6 Å. Those limits are 2.3 and 2.9 Å for a heavier chalcogen or halogen, and 1.8 and 2.05 Å for a hydride. A force constant is the Cartesian one between the bond's two atoms, along the bond, and not a valence one.", "intensities": "An intensity is the usual double-harmonic one, per mole of cells, for only the named directions of the field. The normal one is from the slope of the whole cell's dipole, so it includes the slab's screening, and is that for a field in the vacuum. That slope is found from the forces in fields of ±0.1 V/Å. The in-plane one sums both directions, from PBEsol's Born charges by perturbation theory, with no dipole correction. These are rough on so few k-points, and what their sum misses zero by is taken off the slab's own heavy atoms. No in-plane one is given for a structure with spin, a gap under 0.5 eV or Born charges that failed our checks, where a band that looks weak may be strong for a field along the surface.", "anharmonicity": "“With anharmonicity” is an estimate for stretches of H, which takes each bond as a Morse oscillator whose exponent is from DFT's forces at ±0.06 Å, with one exponent for all of a carbon's H. It's rough for hydrogen-bonded groups."}, "known_errors": ["Against 31 measured bands of groups on semiconductors, r²SCAN+rVV10's wavenumbers (with anharmonicity for stretches of H, and otherwise harmonic) are a median 0.6% off, or 12 cm⁻¹, with 12 too high. 30 are within 6%, and the worst is 7% off. Of 23 differences of 20 cm⁻¹ or more between like bands, 23 have the right sign, and their median error is 30%. That passed our marks, which were a median of 2.5%, nine in ten within 6%, four signs in five, and differences to 50%.", "Intensities weren't checked on surfaces. In 21 measured bands of 8 small gases, r²SCAN+rVV10's are a median 18% off, and lie between 0.7 and 1.6 times the measured ones, which are themselves unsure by 10 to 20%.", "The former's intensities of over 10 km/mol changed by a median of under 1% (at most 87%).", "The former's intensities of over 10 km/mol changed by a median 3% (at most 25%).", "Wavenumbers are unscaled, and are for this one structure at rest, with its periodic images moving in phase. Overtones, Fermi resonances, line widths, temperature, other conformers and sites, and coupling to groups that are held are all left out."], "before_the_step": {"moving_atoms": "Si₇H₇O₇", "modes_given": "21 of 63", "bands": [{"assignment": "O–H stretch of hydrogen-bonded OH on Si", "at": "O111 O113 O115 O119 O123 O129 O131", "modes": 7, "harmonic_per_cm": {"r²SCAN+rVV10": 3645, "rev-vdW-DF2": 3494, "PBEsol": 3462}, "range_per_cm": [3639, 3660], "with_anharmonicity_per_cm": 3444, "harmonic_with_D_per_cm": 2653, "bond_Å": {"r²SCAN+rVV10": 0.971, "rev-vdW-DF2": 0.983, "PBEsol": 0.986}, "force_constant_eV_per_Å2": 45.4, "hydrogen_bond": "2.14 Å from H to O"}, {"assignment": "bend of OH on Si", "at": "O111 O113 O115 O119 O123 O129 O131", "modes": 7, "harmonic_per_cm": {"r²SCAN+rVV10": 1038, "rev-vdW-DF2": 1026, "PBEsol": 1032}, "range_per_cm": [991, 1044], "by_field_per_cm": {"normal": 1042, "in_plane": 1037}, "harmonic_with_D_per_cm": 769}, {"assignment": "Si–O stretch of OH on Si", "at": "O111 O113 O115 O119 O123 O129 O131", "modes": 1, "harmonic_per_cm": {"r²SCAN+rVV10": 911, "rev-vdW-DF2": 875, "PBEsol": 885}, "harmonic_with_D_per_cm": 908, "bond_Å": {"r²SCAN+rVV10": 1.654, "rev-vdW-DF2": 1.67, "PBEsol": 1.665}, "force_constant_eV_per_Å2": 23.4}, {"assignment": "Si–O stretch of OH on Si", "at": "O111 O113 O115 O119 O123 O129 O131", "modes": 6, "harmonic_per_cm": {"r²SCAN+rVV10": 856, "rev-vdW-DF2": 821, "PBEsol": 834}, "range_per_cm": [845, 866], "harmonic_with_D_per_cm": 854, "bond_Å": {"r²SCAN+rVV10": 1.654, "rev-vdW-DF2": 1.67, "PBEsol": 1.665}, "force_constant_eV_per_Å2": 23.4}], "strongest_left_out_for_their_coupling": ["torsion of OH on Si"], "agreement": "rev-vdW-DF2's wavenumbers lie a mean 3.3% below r²SCAN+rVV10's, and it agrees on the order of 3 of 3 pairs of bands 20 to 200 cm⁻¹ apart. PBEsol's wavenumbers lie a mean 2.8% below r²SCAN+rVV10's, and it agrees on the order of 3 of 3 pairs of bands 20 to 200 cm⁻¹ apart."}, "after_the_step": {"moving_atoms": "HfSi₇C₆H₂₄N₃O₇", "modes_given": "75 of 144", "bands": [{"assignment": "O–H stretch of weakly hydrogen-bonded OH on Si", "at": "O111", "modes": 1, "harmonic_per_cm": {"r²SCAN+rVV10": 3702, "rev-vdW-DF2": 3574}, "with_anharmonicity_per_cm": 3508, "harmonic_with_D_per_cm": 2693, "bond_Å": {"r²SCAN+rVV10": 0.968, "rev-vdW-DF2": 0.979}, "force_constant_eV_per_Å2": 46.5, "hydrogen_bond": "2.30 Å from H to O"}, {"assignment": "O–H stretch of hydrogen-bonded OH on Si", "at": "O119", "modes": 1, "harmonic_per_cm": {"r²SCAN+rVV10": 3644, "rev-vdW-DF2": 3485}, "with_anharmonicity_per_cm": 3441, "harmonic_with_D_per_cm": 2652, "bond_Å": {"r²SCAN+rVV10": 0.971, "rev-vdW-DF2": 0.984}, "force_constant_eV_per_Å2": 45.0, "hydrogen_bond": "2.13 Å from H to O"}, {"assignment": "O–H stretch of hydrogen-bonded OH on Hf and Si", "at": "O131", "modes": 1, "harmonic_per_cm": {"r²SCAN+rVV10": 3563, "rev-vdW-DF2": 3402}, "with_anharmonicity_per_cm": 3355, "harmonic_with_D_per_cm": 2593, "bond_Å": {"r²SCAN+rVV10": 0.976, "rev-vdW-DF2": 0.989}, "force_constant_eV_per_Å2": 43.1, "hydrogen_bond": "2.12 Å from H to O"}, {"assignment": "O–H stretch of hydrogen-bonded OH on Si", "at": "O115", "modes": 1, "harmonic_per_cm": {"r²SCAN+rVV10": 3477, "rev-vdW-DF2": 3289}, "with_anharmonicity_per_cm": 3238, "harmonic_with_D_per_cm": 2535, "bond_Å": {"r²SCAN+rVV10": 0.977, "rev-vdW-DF2": 0.992}, "force_constant_eV_per_Å2": 41.7, "hydrogen_bond": "2.15 Å from H to N"}, {"assignment": "O–H stretch of hydrogen-bonded OH on Hf and Si", "at": "O123", "modes": 1, "harmonic_per_cm": {"r²SCAN+rVV10": 3435, "rev-vdW-DF2": 3227}, "with_anharmonicity_per_cm": 3214, "harmonic_with_D_per_cm": 2500, "normal_intensity_km_per_mol": {"r²SCAN+rVV10": 0.9, "rev-vdW-DF2": 0.2}, "bond_Å": {"r²SCAN+rVV10": 0.983, "rev-vdW-DF2": 0.999}, "force_constant_eV_per_Å2": 40.2, "hydrogen_bond": "1.96 Å from H to O"}, {"assignment": "C–H stretch of CH₃ on N", "at": "C163", "modes": 1, "harmonic_per_cm": {"r²SCAN+rVV10": 3149, "rev-vdW-DF2": 3071}, "with_anharmonicity_per_cm": 3026, "harmonic_with_D_per_cm": 2323, "normal_intensity_km_per_mol": {"r²SCAN+rVV10": 1.2, "rev-vdW-DF2": 0.7}, "bond_Å": {"r²SCAN+rVV10": 1.087, "rev-vdW-DF2": 1.095}, "force_constant_eV_per_Å2": 30.9}, {"assignment": "antisymmetric C–H stretch of CH₃ on N", "at": "C134 C136 C152 C154", "modes": 4, "harmonic_per_cm": {"r²SCAN+rVV10": 3076, "rev-vdW-DF2": 2996}, "range_per_cm": [3064, 3099], "with_anharmonicity_per_cm": 2945, "harmonic_with_D_per_cm": 2275, "normal_intensity_km_per_mol": {"r²SCAN+rVV10": 8.3, "rev-vdW-DF2": 7.1}, "bond_Å": {"r²SCAN+rVV10": 1.093, "rev-vdW-DF2": 1.102}, "force_constant_eV_per_Å2": 29.6}, {"assignment": "antisymmetric C–H stretch of CH₃ on N", "at": "C134 C136 C152 C154 C161 C163", "modes": 7, "harmonic_per_cm": {"r²SCAN+rVV10": 2969, "rev-vdW-DF2": 2890}, "range_per_cm": [2935, 3025], "with_anharmonicity_per_cm": 2836, "harmonic_with_D_per_cm": 2198, "normal_intensity_km_per_mol": {"r²SCAN+rVV10": 110, "rev-vdW-DF2": 65}, "bond_Å": {"r²SCAN+rVV10": 1.102, "rev-vdW-DF2": 1.111}, "force_constant_eV_per_Å2": 27.3}, {"assignment": "symmetric C–H stretch of CH₃ on N", "at": "C134 C136 C152 C154 C161 C163", "modes": 6, "harmonic_per_cm": {"r²SCAN+rVV10": 2933, "rev-vdW-DF2": 2855}, "range_per_cm": [2909, 2950], "with_anharmonicity_per_cm": 2804, "harmonic_with_D_per_cm": 2107, "normal_intensity_km_per_mol": {"r²SCAN+rVV10": 87, "rev-vdW-DF2": 120}, "bond_Å": {"r²SCAN+rVV10": 1.102, "rev-vdW-DF2": 1.111}, "force_constant_eV_per_Å2": 27.2}, {"assignment": "O–H stretch of hydrogen-bonded OH on Si", "at": "O129", "modes": 1, "harmonic_per_cm": {"r²SCAN+rVV10": 2372, "rev-vdW-DF2": 2168}, "harmonic_with_D_per_cm": 1752, "bond_Å": {"r²SCAN+rVV10": 1.038, "rev-vdW-DF2": 1.058}, "force_constant_eV_per_Å2": 21.0, "hydrogen_bond": "1.62 Å from H to N"}, {"assignment": "antisymmetric deformation of CH₃ on N", "at": "C134 C136 C152 C154 C161 C163", "mixed_with": "umbrella of CH₃ on N (8%)", "modes": 12, "harmonic_per_cm": {"r²SCAN+rVV10": 1493, "rev-vdW-DF2": 1449}, "range_per_cm": [1446, 1513], "harmonic_with_D_per_cm": 1073, "normal_intensity_km_per_mol": {"r²SCAN+rVV10": 16, "rev-vdW-DF2": 14}}, {"assignment": "umbrella of CH₃ on N", "at": "C134 C136 C152 C154 C161 C163", "mixed_with": "antisymmetric deformation of CH₃ on N (13%)", "modes": 6, "harmonic_per_cm": {"r²SCAN+rVV10": 1442, "rev-vdW-DF2": 1402}, "range_per_cm": [1415, 1455], "harmonic_with_D_per_cm": 1076, "normal_intensity_km_per_mol": {"r²SCAN+rVV10": 1.3, "rev-vdW-DF2": 2.8}}, {"assignment": "rock of CH₃ on N", "at": "C134 C136 C152 C154 C161 C163", "share_percent": 67, "modes": 3, "harmonic_per_cm": {"r²SCAN+rVV10": 1266, "rev-vdW-DF2": 1230}, "range_per_cm": [1260, 1273], "normal_intensity_km_per_mol": {"r²SCAN+rVV10": 23, "rev-vdW-DF2": 48}}, {"assignment": "bend of OH on Si", "at": "O129", "share_percent": 61, "mixed_with": "rock of CH₃ on N (28%)", "modes": 1, "harmonic_per_cm": {"r²SCAN+rVV10": 1224, "rev-vdW-DF2": 1203}}, {"assignment": "antisymmetric N–C stretch of CH₃ on N", "at": "C134 C136 C152 C154 C161 C163", "share_percent": 56, "mixed_with": "rock of CH₃ on N (26%)", "modes": 3, "harmonic_per_cm": {"r²SCAN+rVV10": 1164, "rev-vdW-DF2": 1137}, "normal_intensity_km_per_mol": {"r²SCAN+rVV10": 16, "rev-vdW-DF2": 18}, "bond_Å": {"r²SCAN+rVV10": 1.453, "rev-vdW-DF2": 1.458}, "force_constant_eV_per_Å2": 19.7}, {"assignment": "bend of OH on Hf and Si", "at": "O123", "share_percent": 79, "modes": 1, "harmonic_per_cm": {"r²SCAN+rVV10": 1143, "rev-vdW-DF2": 1147}}, {"assignment": "rock of CH₃ on N", "at": "C134 C136 C152 C154 C161 C163", "share_percent": 73, "mixed_with": "antisymmetric N–C stretch of CH₃ on N (12%)", "modes": 9, "harmonic_per_cm": {"r²SCAN+rVV10": 1116, "rev-vdW-DF2": 1088}, "range_per_cm": [1069, 1151], "harmonic_with_D_per_cm": 874, "normal_intensity_km_per_mol": {"r²SCAN+rVV10": 18, "rev-vdW-DF2": 27}}, {"assignment": "bend of OH on Hf and Si", "at": "O131", "share_percent": 62, "mixed_with": "rock of CH₃ on N (25%)", "modes": 1, "harmonic_per_cm": {"r²SCAN+rVV10": 1078, "rev-vdW-DF2": 1072}, "harmonic_with_D_per_cm": 813}, {"assignment": "torsion of OH on Si", "at": "O129", "share_percent": 60, "modes": 1, "harmonic_per_cm": {"r²SCAN+rVV10": 1030, "rev-vdW-DF2": 1020}, "harmonic_with_D_per_cm": 733}, {"assignment": "bend of OH on Si", "at": "O119", "share_percent": 74, "modes": 1, "harmonic_per_cm": {"r²SCAN+rVV10": 1006, "rev-vdW-DF2": 998}, "harmonic_with_D_per_cm": 743}, {"assignment": "Si–O stretch of O on Hf and Si", "at": "O113", "share_percent": 59, "modes": 1, "harmonic_per_cm": {"r²SCAN+rVV10": 998, "rev-vdW-DF2": 968}, "harmonic_with_D_per_cm": 1001, "bond_Å": {"r²SCAN+rVV10": 1.609, "rev-vdW-DF2": 1.622}, "force_constant_eV_per_Å2": 28.3}, {"assignment": "bend of OH on Si", "at": "O111", "share_percent": 49, "mixed_with": "symmetric N–C stretch of CH₃ on N (19%)", "modes": 1, "harmonic_per_cm": {"r²SCAN+rVV10": 967, "rev-vdW-DF2": 942}}, {"assignment": "symmetric N–C stretch of CH₃ on N", "at": "C134 C136 C152 C154 C161 C163", "share_percent": 66, "modes": 3, "harmonic_per_cm": {"r²SCAN+rVV10": 959, "rev-vdW-DF2": 933}, "range_per_cm": [940, 971], "bond_Å": {"r²SCAN+rVV10": 1.456, "rev-vdW-DF2": 1.461}, "force_constant_eV_per_Å2": 19.2}, {"assignment": "bend of OH on Si", "at": "O115", "share_percent": 67, "mixed_with": "Si–O stretch of OH on Si (20%)", "modes": 1, "harmonic_per_cm": {"r²SCAN+rVV10": 919, "rev-vdW-DF2": 904}, "harmonic_with_D_per_cm": 677, "normal_intensity_km_per_mol": {"r²SCAN+rVV10": 0.9, "rev-vdW-DF2": 2.2}}, {"assignment": "Si–O stretch of OH on Si", "at": "O129", "share_percent": 76, "modes": 1, "harmonic_per_cm": {"r²SCAN+rVV10": 913, "rev-vdW-DF2": 883}, "harmonic_with_D_per_cm": 910, "bond_Å": {"r²SCAN+rVV10": 1.631, "rev-vdW-DF2": 1.645}, "force_constant_eV_per_Å2": 25.2}, {"assignment": "Si–O stretch of OH on Si", "at": "O111 O115 O119", "modes": 3, "harmonic_per_cm": {"r²SCAN+rVV10": 865, "rev-vdW-DF2": 834}, "range_per_cm": [843, 871], "harmonic_with_D_per_cm": 872, "bond_Å": {"r²SCAN+rVV10": 1.652, "rev-vdW-DF2": 1.668}, "force_constant_eV_per_Å2": 23.4}, {"assignment": "Si–O stretch of OH on Hf and Si", "at": "O123 O131", "modes": 2, "harmonic_per_cm": {"r²SCAN+rVV10": 789, "rev-vdW-DF2": 759}, "range_per_cm": [765, 790], "harmonic_with_D_per_cm": 769, "bond_Å": {"r²SCAN+rVV10": 1.695, "rev-vdW-DF2": 1.709}, "force_constant_eV_per_Å2": 17.3}, {"assignment": "antisymmetric Hf–N stretch of N on two C and Hf", "at": "N135 N162", "share_percent": 27, "mixed_with": "skeletal bend at N on two C and Hf (21%); rock of CH₃ on N (20%)", "coupling_percent": 6, "modes": 1, "harmonic_per_cm": {"r²SCAN+rVV10": 525, "rev-vdW-DF2": 510}, "harmonic_with_D_per_cm": 454, "bond_Å": {"r²SCAN+rVV10": 2.07, "rev-vdW-DF2": 2.081}, "force_constant_eV_per_Å2": 14.0}], "strongest_left_out_for_their_coupling": ["torsion of CH₃ on N", "bend of OH on Hf and Si", "symmetric Hf–O stretch of OH on Hf and Si", "Hf–O stretch of O on Hf and Si", "torsion of OH on Si"], "agreement": "rev-vdW-DF2's wavenumbers lie a mean 3.0% below r²SCAN+rVV10's, and it agrees on the order of 81 of 82 pairs of bands 20 to 200 cm⁻¹ apart."}, "difference_spectrum": {"about": "r²SCAN+rVV10's harmonic spectrum of the moving groups alone, after the step less before, for a field along the normal, with Gaussian lines 20 cm⁻¹ wide at half height. These are its largest peaks above 1120 cm⁻¹ that come from the bands given, each as the km/mol of one line of the same height. A band that only shifts makes a loss beside a gain, though one of the two can be too low or too weak to be listed. Gases aren't included. Nor are any groups that were held, whose intensities can change by as much or more, as an adsorbate screens or turns them.", "peaks": [{"per_cm": 3702, "mostly": "O–H stretch of weakly hydrogen-bonded OH on Si"}, {"per_cm": 3641, "mostly": "O–H stretch of hydrogen-bonded OH on Si"}, {"per_cm": 3477, "mostly": "O–H stretch of hydrogen-bonded OH on Si"}, {"per_cm": 3025, "gain": 4.9, "mostly": "antisymmetric C–H stretch of CH₃ on N"}, {"per_cm": 2995, "gain": 11, "mostly": "antisymmetric C–H stretch of CH₃ on N"}, {"per_cm": 2959, "gain": 74, "mostly": "antisymmetric C–H stretch of CH₃ on N"}, {"per_cm": 2933, "gain": 71, "mostly": "symmetric C–H stretch of CH₃ on N"}, {"per_cm": 2372, "mostly": "O–H stretch of hydrogen-bonded OH on Si"}, {"per_cm": 1511, "gain": 7.3, "mostly": "antisymmetric deformation of CH₃ on N"}, {"per_cm": 1266, "gain": 19, "mostly": "rock of CH₃ on N"}, {"per_cm": 1224, "mostly": "bend of OH on Si"}, {"per_cm": 1144, "mostly": "bend of OH on Hf and Si"}]}, "notes": ["PBEsol gives no values after the step. It relaxed to another structure than r²SCAN+rVV10's, in which H130–N153 formed, and O129–H130 parted."], "run_times": ["r²SCAN+rVV10 relaxation in VASP, after a rough warm-up in PBEsol, 2 runs (132 to 159 atoms): 321 to 682 s each on 32 vCPUs (AMD EPYC).", "r²SCAN+rVV10 force constants and dipole derivatives by finite differences in VASP, after a rough warm-up in PBEsol, 21 runs (132 to 159 atoms): 987 to 7,400 s each on 32 vCPUs (AMD EPYC, Intel Xeon).", "r²SCAN+rVV10 forces in two fields along the normal in VASP, after a rough warm-up in PBEsol, 2 runs (132 to 159 atoms): 537 to 874 s each on 32 vCPUs (AMD EPYC, Intel Xeon).", "rev-vdW-DF2 relaxation in VASP, after a rough warm-up in PBEsol, 2 runs (132 to 159 atoms): 533 to 1,869 s each on 16 vCPUs (AMD EPYC).", "rev-vdW-DF2 force constants and dipole derivatives by finite differences in VASP, after a rough warm-up in PBEsol, 15 runs (132 to 159 atoms): 913 to 12,075 s each on 16 vCPUs (AMD EPYC, Intel Xeon).", "rev-vdW-DF2 forces in two fields along the normal in VASP, after a rough warm-up in PBEsol, 2 runs (132 to 159 atoms): 454 to 667 s each on 16 vCPUs (AMD EPYC, Intel Xeon).", "PBEsol relaxation in VASP, after a rough warm-up in PBEsol, 2 runs (132 to 159 atoms): 603 to 2,730 s each on 16 vCPUs (AMD EPYC).", "PBEsol force constants and dipole derivatives by finite differences in VASP, after a rough warm-up in PBEsol, 15 runs (132 to 159 atoms): 403 to 5,173 s each on 16 vCPUs (AMD EPYC, Intel Xeon).", "PBEsol Born charges by perturbation theory in VASP, after a rough warm-up in PBEsol, 2 runs (132 to 159 atoms): 1,629 to 5,688 s each on 16 vCPUs (AMD EPYC, Intel Xeon).", "PBEsol forces in two fields along the normal in VASP, after a rough warm-up in PBEsol, 2 runs (132 to 159 atoms): 322 to 370 s each on 16 vCPUs (AMD EPYC)."]}